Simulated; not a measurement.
{"formula": "Li5PuO6", "space_group": "C2/m", "property": "magnetic ground state among collinear orders", "method": {"name": "r²SCAN+U (U = 1 eV on Pu)", "program": "dft", "known_error": "Our tests don't give its error for the magnetic order of a compound of Np or Pu, and it can choose the wrong order, or give one to a crystal that really has none."}, "notes": ["The moments are spins alone, and a site's is that within a sphere whose radius is about 0.4 of its atom's shortest bond.", "A label such as O1 counts that element's sites, in the structure's order.", "The values with spin–orbit coupling rest on a further run, with no atom moved and the spins started along c. All the others leave it out. A small change in an actinide's spin doesn't show that the coupling matters little.", "The moments on plutonium are the spins alone, without the orbital moment, which opposes the spin and is usually as large or larger. The real moments on plutonium, and their order, may be quite different, or they may vanish.", "With spin–orbit coupling a gap in r²SCAN+U is usually too narrow, so it needn't be nearer the real one than the gap without."], "caution": "Some of these results are doubtful; see the notes after them.", "values": {"magnetic_order": "antiferromagnetic", "kind_of_order_is_decided_in_this_method": false, "net_moment_μB_per_formula_unit": 0.0, "site_moments_μB": {"Pu": [1.21, -1.21], "O1": [0.07, -0.07], "O2": [0.07, -0.07]}, "with_spin_orbit": {"sizes_of_spin_moments_μB": {"Pu": 1.11}}, "without_it_on_the_same_k_points": {"sizes_of_spin_moments_μB": {"Pu": 1.21}}, "list_of_orders": [{"order": "the ground state's order (spins opposed in all of the Pu–Pu pairs at 5.13 Å, none at 5.18 Å and all at 5.96 Å)", "energy_meV_per_magnetic_atom": -0.3}, {"order": "parallel spins", "energy_meV_per_magnetic_atom": 0}, {"order": "spins opposed in none of the Pu–Pu pairs at 5.13 Å, 2/3 at 5.18 Å and all at 5.96 Å", "energy_meV_per_magnetic_atom": 0.3}, {"order": "spins opposed in none of the Pu–Pu pairs at 5.13 Å, 2/3 at 5.18 Å and none at 5.96 Å", "energy_meV_per_magnetic_atom": 0.3}]}, "structure": {"cell": {"a": 5.174, "b": 8.988, "c": 5.134, "beta": 109.42}, "sites": [["Li", "2a", 0, 0, 0], ["Li", "4g", 0, 0.3191, 0], ["Li", "4h", 0, 0.1675, 0.5], ["Pu", "2d", 0, 0.5, 0.5], ["O", "4i", 0.2639, 0, 0.7301], ["O", "8j", 0.2375, 0.3422, 0.7425]], "relaxed_in": "r²SCAN+U (U = 1 eV on Pu)", "starting_structure": "a calculated one from the Alexandria database"}, "ground_state": {"method": "r²SCAN+U", "program": "dft", "energy_above_hull_meV_per_atom": 0}, "notes_on_the_results": {"notes": ["By their coarse meshes of k-points, the list's energies can be several meV off.", "The magnetic order is undecided, since the lowest states are too close to rank with confidence. One of them has a net moment of 1.0 μB per formula unit, and the values are for another. Spins are opposed in all of the Pu–Pu pairs at 5.13 Å and in none at 5.18 Å. The spins form alternating (001) layers, 4.8 Å apart.", "This is the lowest state found from seven collinear starts. The list's distances and energies, per Pu, are from rougher runs with fewer k-points, on the structure relaxed from parallel spins. With the full k-points, and relaxed only where that promised a gain, this state lies 0.3 meV per Pu below parallel spins. Relaxing this order promised next to no gain, so its structure is the one to which the parallel start relaxed. The gap depends on the order: in r²SCAN+U and on the same k-points, another state, with a net moment of 1.0 μB per formula unit, has a gap that is 0.11 eV narrower. The list leaves out further states, from +0.8 up.", "The electrons with a U may settle in several states, and this is the lowest that a search found in this cell."]}}